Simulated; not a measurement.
{"formula": "Na2Sn(BO3)2", "space_group": "R-3", "property": "band gap under pressure", "method": {"name": "r²SCAN, from cells of slightly less and more volume with the shape and atoms relaxed, at 0 K", "program": "dft", "known_error": "In our tests of r²SCAN on nine mostly stiff crystals without moments, the gap's dE/d ln V was on average 1.0 eV from the measured one and its dE/dP 7 meV per GPa, though a soft crystal's error per GPa can be many times that."}, "notes": ["The slopes leave out spin–orbit coupling, which can change them.", "The remaining notes are on the crystal's structure and ground state.", "The gap in r²SCAN is typically 20 to 30% too narrow, by our tests."], "structure": {"cell": {"a": 4.972, "c": 16.571}, "sites": [["Na", "6c", 0, 0, 0.1933], ["Sn", "3a", 0, 0, 0], ["B", "6c", 0, 0, 0.4056], ["O", "18f", 0.0313, 0.4239, 0.2581]], "relaxed_in": "r²SCAN", "starting_structure": "a calculated one, made by putting other elements into a structure from the Materials Project or the Crystallography Open Database and relaxing it with the learned potential PET-OMat"}, "values": {"gap_slope_with_pressure_meV_per_GPa": 52.7, "gap_slope_with_log_volume_eV": -4.8, "least_direct_gap_slope_with_log_volume_eV": -4.69, "hydrostatic_bulk_modulus_GPa": 91.1}, "ground_state": {"method": "r²SCAN", "program": "dft", "energy_above_hull_meV_per_atom": 0, "band_gap_eV": 4.15, "band_gap_with_spin_orbit_eV": 4.16, "magnetic_order": "none"}, "notes_on_the_results": {"notes": ["With 2% less and more volume (steps of 0.02 in ln V), and the shape and atoms relaxed, the pressure changes by +1.93 and −1.71 GPa, which is a bulk modulus of 91.1 GPa. Each 1% of volume changes a by 0.23% and c by 0.54%.", "The r²SCAN gap changes by +99 meV when squeezed and by −93 meV when stretched, so dE/d ln V is −4.80 eV and dE/dP is 52.7 meV per GPa.", "The least direct gap changes by +96 meV when squeezed and by −91 meV when stretched, so its dE/d ln V is −4.69 eV and its dE/dP is 51.5 meV per GPa."]}, "run_times": {"this_property": ["r²SCAN relaxation in a fixed cell, 5 runs (11 atoms, 400 k-points): from 8 s to 22 s (both of those: 5 steps) on 16 vCPUs (Intel Xeon), summing to 64 s.", "r²SCAN single point with band energies, 3 runs (11 atoms, 81 k-points, bands at 50 k-points): 6 s each on 4 vCPUs (Intel Xeon), summing to 18 s.", "Together these used 18 vCPU-minutes."]}}